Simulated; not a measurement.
{"formula": "RbEuHgSe3", "space_group": "Cmcm", "property": "Bader charges", "method": {"name": "r²SCAN+rVV10, with Bader's analysis of the density", "program": "our DFT code", "known_error": "In our tests on over 100 crystals, our DFT code's and VASP's mean charges of an element differed by 0.01 e in the median, and by about 0.3 e at most, in perchlorates, where our DFT code's match a calculation with all the electrons."}, "notes": ["A Bader charge is not an oxidation state: in a salt it's usually smaller, and in an alloy it also counts how the atoms share the space.", "Our own script averages the atoms' charges, and gives any maximum of the density on a bond between two like atoms of a non-metal or metalloid to those atoms.", "Electrons between the atoms, as in an electride, count as an atom's unless the density has a maximum there.", "The values leave out spin–orbit coupling.", "The remaining notes are on the crystal's structure and ground state.", "r²SCAN puts Eu's filled 4f levels too high, which narrows the gap of a compound of divalent Eu or closes it, and its volume can be 5% too small."], "caution": "The crystal's structure or ground state is in some doubt; see the notes after the results.", "values": {"mean_charges_e": {"Rb": 0.82, "Eu": 1.66, "Hg": 0.23, "Se": -0.9}, "mean_basin_volumes_Å3": {"Rb": 28.2, "Eu": 18.7, "Hg": 24.6, "Se": 36.5}}, "structure": {"cell": {"a": 4.317, "b": 14.942, "c": 11.216}, "sites": [["Rb", "4c", 0, 0.2551, 0.25], ["Eu", "4a", 0, 0, 0], ["Hg", "4c", 0, 0.5459, 0.25], ["Se", "4c", 0, 0.9326, 0.25], ["Se", "8f", 0, 0.3689, 0.5477]], "relaxed_in": "r²SCAN+rVV10", "starting_structure": "a calculated one from the Alexandria database"}, "ground_state": {"method": "r²SCAN+rVV10", "program": "our DFT code", "energy_above_hull_meV_per_atom": 29, "magnetic_order": "antiferromagnetic", "kind_of_order_is_decided_in_this_method": false}, "notes_on_the_results": {"notes": ["The remaining notes are on the crystal's structure and ground state.", "The magnetic order is undecided, since the lowest states are too close to rank with confidence.", "r²SCAN+rVV10 can choose the wrong magnetic order in a metal."]}, "run_times": {"this_property": ["Our DFT code, r²SCAN+rVV10 single point with Bader charges (24 atoms, 144 k-points, spin-polarised): 2.3 min on 16 vCPUs (AMD EPYC)."]}}